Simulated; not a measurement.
{"formula": "Fe5Si3", "space_group": "I4/mcm", "property": "plasma frequency and Fermi velocity", "method": {"name": "r²SCAN", "program": "The DFT code and BoltzTraP2 26.3.1", "known_error": "In our tests on 28 metals, its plasma frequencies missed the measured ones by 13% in the median and were mostly too high, most of all in the magnets Fe and FeSn, at 1.7 and 2.6 times the measured."}, "notes": ["BoltzTraP2 interpolated the bands from 285 irreducible k-points. The sums over the Fermi surface are at 300 K, without spin–orbit coupling, averaged over magnetic domains. The plasma frequency is Drude's, unscreened. All electrons are taken to have one mean free path λ, which isn't calculated. Correlations that make electrons heavier are left out.", "These are the figures of the magnetic order that is given, and can change much with that order.", "The remaining notes are on the crystal's structure and ground state.", "r²SCAN puts the magnetic metals Cr, Fe and Co too low in energy beside many of their compounds, so one that has been made can seem unstable, most of all where that element is among its competing phases.", "r²SCAN can give a metal moments that are too large, or that the real one lacks, and can choose the wrong order."], "values": {"plasma_frequency_eV": 1.58, "rms_fermi_velocity_1e5_m_per_s": 1.74, "resistivity_times_mean_free_path_1e-16_ohm_m2": 39.1, "lowest_plasma_frequency_eV": 1.38, "highest_plasma_frequency_eV": 1.91, "resistivity_times_mean_free_path_along_best_axis_1e-16_ohm_m2": 27.3, "resistivity_times_mean_free_path_along_worst_axis_1e-16_ohm_m2": 49.9}, "structure": {"cell": {"a": 8.871, "c": 4.603}, "sites": [["Fe", "4b", 0, 0.5, 0.25], ["Fe", "16k", 0.0753, 0.2216, 0], ["Si", "4a", 0, 0, 0.25], ["Si", "8h", 0.1651, 0.6651, 0]], "relaxed_in": "r²SCAN", "starting_structure": "a calculated one from the Alexandria database"}, "ground_state": {"method": "r²SCAN", "program": "dft", "energy_above_hull_meV_per_atom": 9, "magnetic_order": "antiferromagnetic"}, "notes_on_the_results": {"notes": ["The plasma frequency is 1.38 eV in the ab plane and 1.91 along c, with a root mean square of 1.58. On their own k-mesh, these sums have 0.36 states per eV and atom at the Fermi level.", "The resistivity times λ is 49.9 × 10⁻¹⁶ Ω m² in the ab plane and 27.3 along c, with a harmonic mean of 39.1."]}, "run_times": {"this_property": ["r²SCAN single point with band energies, 8 runs (32 atoms, 324 k-points, spin-polarised): from 54 s (bands at 54 k-points) to 2.3 min (bands at 160 k-points) on 16 vCPUs, summing to 13 min.", "BoltzTraP2, band interpolation and Boltzmann transport, 3 runs (32 atoms, 24 bands): from 5 s (124 irreducible k-points) to 7 s (285 irreducible k-points) on 4 vCPUs (AMD EPYC), summing to 18 s.", "Together these used 3.4 vCPU-hours."]}}